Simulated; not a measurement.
{"formula": "Ca2MnRhO6", "space_group": "P2_1/m", "property": "plasma frequency and Fermi velocity", "method": {"name": "r²SCAN+U (U = 1.7 eV on Mn)", "program": "The DFT code and BoltzTraP2 26.3.1", "known_error": "In our tests on 28 metals, its plasma frequencies missed the measured ones by 13% in the median and were mostly too high, most of all in the magnets Fe and FeSn, at 1.7 and 2.6 times the measured."}, "notes": ["BoltzTraP2 interpolated the bands from 720 irreducible k-points. The sums over the Fermi surface are at 300 K, without spin–orbit coupling. The plasma frequency is Drude's, unscreened. All electrons are taken to have one mean free path λ, which isn't calculated. Correlations that make electrons heavier are left out.", "These figures depend on the U, and this method can leave a real Mott insulator metallic.", "These are the figures of the magnetic order that is given, and can change much with that order.", "The remaining notes are on the crystal's structure and ground state.", "r²SCAN+U can choose the wrong magnetic order, or give one to a crystal that really has none."], "caution": "The crystal's structure or ground state is in some doubt; see the notes after the results.", "structure": {"cell": {"a": 5.289, "b": 7.548, "c": 5.442, "beta": 90.07}, "sites": [["Ca", "2e", 0.0191, 0.25, 0.5565], ["Ca", "2e", 0.4909, 0.25, 0.0518], ["Mn", "2a", 0, 0, 0], ["Rh", "2d", 0.5, 0, 0.5], ["O", "2e", 0.597, 0.25, 0.4726], ["O", "2e", 0.918, 0.25, 0.9768], ["O", "4f", 0.1964, 0.0462, 0.29], ["O", "4f", 0.2951, 0.0449, 0.8026]], "relaxed_in": "r²SCAN+U (U = 1.7 eV on Mn)", "starting_structure": "a calculated one from the Open Quantum Materials Database"}, "values": {"plasma_frequency_eV": 1.12, "rms_fermi_velocity_1e5_m_per_s": 1.15, "resistivity_times_mean_free_path_1e-16_ohm_m2": 50.6, "lowest_plasma_frequency_eV": 0.83, "highest_plasma_frequency_eV": 1.35, "resistivity_times_mean_free_path_along_best_axis_1e-16_ohm_m2": 39.5, "resistivity_times_mean_free_path_along_worst_axis_1e-16_ohm_m2": 79.6, "spin_polarisation_of_current_percent": 100}, "ground_state": {"method": "r²SCAN+U", "program": "dft", "energy_above_hull_meV_per_atom": 36, "magnetic_order": "ferrimagnetic"}, "notes_on_the_results": {"notes": ["The plasma frequency is 1.35 eV along b, 1.12 at 8° from the normal to the ab plane and 0.83 at 8° from a, with a root mean square of 1.12.", "The resistivity times λ is 39.5 × 10⁻¹⁶ Ω m² along b, 46.8 at 8° from the normal to the ab plane and 79.6 at 8° from a, with a harmonic mean of 50.6.", "The mean plasma frequency is 1.12 eV for the majority spin and 0.00 eV for the minority spin, which add in squares. In these sums the two spins have 0.40 and 0.00 states per eV and atom. With one relaxation time, the current's spin polarisation is 100%, in favour of the majority spin.", "The remaining notes are on the crystal's structure and ground state.", "The crystal comes out as a metal with its U, which suits insulators: a U favours moments, and an order of charges or orbitals that would open a gap can be missed.", "The ground state leaves out spin–orbit coupling, which is strong on Rh, and can change or remove the moments, and with them the order and any gap."]}, "run_times": {"this_property": ["r²SCAN+U single point with band energies, 6 runs (20 atoms, 400 k-points, spin-polarised): from 49 s (bands at 360 k-points) to 87 s (bands at 277 k-points) on 16 vCPUs (AMD EPYC), summing to 6.7 min.", "BoltzTraP2, band interpolation and Boltzmann transport, 3 runs (20 atoms, 11 bands): from 4 s (108 irreducible k-points) to 6 s (720 irreducible k-points) on 4 vCPUs (AMD EPYC), summing to 14 s.", "Together these used 1.8 vCPU-hours."]}}